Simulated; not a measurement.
{"formula": "ScMgCuGa", "space_group": "F-43m", "property": "optical response and colour of a metal", "method": {"name": "r²SCAN", "program": "dft", "known_error": "In our tests on 21 metals, its reflectance near 633 nm missed the measured one by 4 percentage points in the median, but by 19 to 28 in copper, TiN and AuAl₂, and in an earlier test by 38 in VN."}, "notes": ["The spectrum is that of independent particles, without local fields or spin–orbit coupling. The free electrons' damping isn't calculated, but taken as 0.1 eV. The transitions between bands are smeared by 0.1 eV, and their lifetimes, which would smooth peaks and dips, are left out.", "A reflectance is a flat surface's at normal incidence, and the colour is that of its mirror reflection in daylight. They and ε are means over polarisations. The film is free-standing and has that mean ε, and the sunlight is AM1.5G. The sphere is far smaller than the wavelength, and a value for a range is a mean over photon energy. The dip is the lowest clear local minimum from 390 to 750 nm, and its place is only rough.", "r²SCAN puts the filled d bands of Cu too high, so any transitions from them begin too low, in a true metal by some tenths of an eV.", "The lowest plasmon is taken as the first energy at which ε₁ rises through zero with an ε₂ under 2, or under 5 if that zero is sharp. The strongest peak of energy loss can lie far higher. Over 8 eV ε₁ often grazes zero, so the plasmon can be many eV wide, and another zero could have counted. Its energy hasn't been tested against measurement."], "structure": {"cell": {"a": 6.47}, "sites": [["Sc", "4a", 0, 0, 0], ["Mg", "4b", 0.5, 0.5, 0.5], ["Cu", "4c", 0.25, 0.25, 0.25], ["Ga", "4d", 0.75, 0.75, 0.75]], "relaxed_in": "r²SCAN", "starting_structure": "a calculated one from the Open Quantum Materials Database"}, "values": {"unscreened_plasma_energy_of_free_electrons_eV": 5.49, "lowest_plasmon_eV": 13.43, "interband_onset_eV": null, "reflectance_percent": {"450 nm": 39, "550 nm": 42, "633 nm": 51, "650 nm": 54}, "permittivity_at_633_nm": {"ε1": -3.2, "ε2": 12}, "dip_in_reflectance": {"wavelength_nm": 460, "reflectance_percent": 39}, "interband_ε2": {"0.5 eV": 15, "0.75 eV": 18, "1 eV": 31, "1.25 eV": 32, "1.5 eV": 18, "2 eV": 11, "3 eV": 19, "5 eV": 9.0}, "plasmonic_quality_−ε1/ε2_at_633_nm": 0.27, "colour_CIELAB": {"L*": 72, "a*": 4, "b*": 3, "C*": 5}, "sunlight_absorbed_by_an_opaque_piece_percent": 42, "daylight_through_a_10_nm_film_percent": 37, "absorption_of_a_small_sphere_in_water_um2_per_um3": {"400 to 700 nm": 16, "700 to 1350 nm": 6.2}, "mean_interband_ε2_from_800_to_2500_nm": 24}, "ground_state": {"method": "r²SCAN", "program": "dft", "energy_above_hull_meV_per_atom": 53, "magnetic_order": "none"}, "notes_on_the_results": {"notes": ["The mean ε₁ first rises through zero at 2.10 eV, but with an ε₂ of 11 that is too damped to count as a plasmon. The lowest zero that is sharp, or has little loss, is the plasmon at 13.43 eV.", "Up to 8 eV, the mean ε₂ of the transitions between bands has local peaks of 34 at 1.1 eV and 19 at 3.1 eV. It is already over 1 at 0.3 eV, the lowest energy that is looked at, so no onset is given. A clear window, in which it stays under 1 just above the plasmon, is looked for only where the plasmon lies under 5 eV.", "Between 0.5 and 5 eV, a small sphere of it in water absorbs with its most prominent peak at 2.04 eV, where its cross-section for each volume is 20 μm² per μm³ and ε is −1.3 + 11i. By 5 eV that cross-section has risen further, to 58. The sphere's plasmon needs ε₁ near −3.5 and a small ε₂."]}, "run_times": {"this_property": ["r²SCAN single point with independent-particle optics (4 atoms, 1,024 k-points, 53 bands, k·p interpolation between the k-points): 27 s on 4 vCPUs (AMD EPYC)."]}}